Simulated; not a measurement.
{"formula": "Ba12Ag6N", "space_group": "R-3", "property": "Bader charges", "method": {"name": "r²SCAN, with Bader's analysis of the density", "program": "our DFT code", "known_error": "In our tests on over 100 crystals, our DFT code's and VASP's mean charges of an element differed by 0.01 e in the median, and by about 0.3 e at most, in perchlorates, where our DFT code's match a calculation with all the electrons."}, "notes": ["A Bader charge is not an oxidation state: in a salt it's usually smaller, and in an alloy it also counts how the atoms share the space.", "Our own script averages the atoms' charges, and gives any maximum of the density on a bond between two like atoms of a non-metal or metalloid to those atoms."], "caution": "Some of these results are doubtful; see the notes after them.", "values": {"mean_charges_e": null}, "structure": {"cell": {"a": 14.398, "c": 13.732}, "sites": [["Ba", "18f", 0.0294, 0.2171, 0.3955], ["Ba", "18f", 0.044, 0.1801, 0.887], ["Ag", "18f", 0.0537, 0.2772, 0.6463], ["N", "3a", 0, 0, 0]], "relaxed_in": "r²SCAN", "starting_structure": "a calculated one from the Alexandria database"}, "ground_state": {"method": "r²SCAN", "program": "our DFT code", "energy_above_hull_meV_per_atom": 55, "magnetic_order": "ferromagnetic", "kind_of_order_is_decided_in_this_method": false}, "notes_on_the_results": {"notes": ["A run for this analysis departs from the ground state's: a moment differs by 1.52 μB. So one of the two isn't converged, or they are in different states. For that reason its figures, which follow, don't count as the crystal's values.", "Bader charges, in e, as each element's mean: Ba +0.97, Ag −1.62 and N −1.90.", "The atoms' regions have mean volumes, in Å³, of: Ba 39.9, Ag 53.5 and N 22.3.", "The remaining notes are on the crystal's structure and ground state.", "The magnetic order is undecided, since no order with opposed spins was tried. DFT often gives a metal weak moments that the real one lacks, so this one's may not be real."]}, "run_times": {"this_property": ["Our DFT code, r²SCAN single point with Bader charges (19 atoms, 128 k-points, spin-polarised): 19 min on 16 vCPUs (Intel Xeon)."]}}